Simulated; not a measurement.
{"formula": "Li3Fe2HP4O14", "space_group": "P-1", "property": "effective masses", "method": {"name": "r²SCAN+U without spin–orbit coupling or phonons, as the bare bands' conductivity masses, averaged over each edge's carriers at 300 K", "program": "The DFT code and BoltzTraP2 26.3.1"}, "notes": ["A carrier's mass is the harmonic mean over directions.", "The distance to the next band is the least at one k-point, among the states within 0.1 eV of the edge.", "The moments are held in their order, which a real crystal may have lost at 300 K. Another order, even of nearly the same energy, can halve or double a heavy mass.", "Values are capped at 50 mₑ. A heavier mass is only rough, and the interpolation's noise can make it far too light.", "These masses can depend strongly on the U, and with the same U two codes differed by a quarter in one of our tests. Real carriers in such a crystal may hop as small polarons, which are left out.", "The remaining notes are on the crystal's structure and ground state.", "In our tests on oxides, the gap in r²SCAN with a U missed measured ones by 0.5 eV on average, and was about as often too wide as too narrow.", "r²SCAN+U can choose the wrong magnetic order, or give one to a crystal that really has none."], "caution": "Some of these results are doubtful; see the notes after them.", "structure": {"cell": {"a": 4.949, "b": 4.895, "c": 12.68, "alpha": 84.66, "beta": 86.17, "gamma": 63.29}, "sites": [["Li", "1a", 0, 0, 0], ["Li", "2i", 0.2928, 0.1996, 0.428], ["Fe", "2i", -0.0138, 0.0797, 0.7493], ["H", "1c", 0, 0.5, 0], ["P", "2i", 0.3467, 0.4559, 0.6472], ["P", "2i", 0.3685, 0.3984, 0.8734], ["O", "2i", 0.0783, 0.7755, 0.6352], ["O", "2i", 0.2042, 0.2911, 0.9602], ["O", "2i", 0.2915, 0.7831, 0.123], ["O", "2i", 0.2544, 0.7407, 0.8638], ["O", "2i", 0.2789, 0.3074, 0.7626], ["O", "2i", 0.3547, 0.5324, 0.3415], ["O", "2i", 0.3548, 0.2327, 0.5721]], "relaxed_in": "r²SCAN+U (U = 2.5 eV on Fe)", "starting_structure": "a calculated one from the Materials Project"}, "values": {"electron_mass_mₑ": 29, "electron_masses_by_direction_mₑ": {"at 12° from b": 19, "at 16° from the normal to the bc plane": 30, "at 10° from the normal to the ab plane": "over 50"}, "electron_density_of_states_mass_mₑ": 11, "effective_density_of_conduction_states_at_300_K_per_cm3": 9.4e+20, "distance_to_the_next_conduction_band_of_its_spin_eV": 0.0, "hole_mass_mₑ": "over 50", "hole_masses_by_direction_mₑ": {"along b": 34, "at 21° from the normal to the bc plane": "over 50", "at 19° from the normal to the ab plane": "over 50"}, "hole_density_of_states_mass_mₑ": 25, "effective_density_of_valence_states_at_300_K_per_cm3": 3.1e+21, "distance_to_the_next_valence_band_of_its_spin_eV": 0.0}, "ground_state": {"method": "r²SCAN+U", "program": "dft", "energy_above_hull_meV_per_atom": 37, "magnetic_order": "antiferromagnetic"}, "notes_on_the_results": {"notes": ["Electrons: 19.4 mₑ at 12° from b, 30.4 at 16° from the normal to the bc plane and 52 at 10° from the normal to the ab plane, with a harmonic mean of 28.9. Their density-of-states mass, with all bands and valleys, is 11.2 mₑ. At the edge's own wavevector, the next band of its spin lies 0.09 eV higher. Among the states within 0.1 eV of the edge, that vertical distance falls to zero.", "Holes: 34.1 mₑ along b, 1300 at 21° from the normal to the bc plane and 2000 at 19° from the normal to the ab plane, with a harmonic mean of 98. Their density-of-states mass, with all bands and valleys, is 24.9 mₑ. At the edge's own wavevector, the next band of its spin lies 0.01 eV lower. Among the states within 0.1 eV of the edge, that vertical distance falls to zero.", "The magnetic cell is twice as large as the crystal's primitive cell. That folds the bands, so the next band can be the same one, brought from another wavevector."], "on_the_method": {"known_error": "We have no test on magnets or on bands as narrow as its electrons' and holes', whose masses depend strongly on the functional and the U, and whose real carriers often hop as small polarons."}}, "run_times": {"this_property": ["r²SCAN+U single point with band energies, 5 runs (48 atoms, 96 k-points, spin-polarised): from 80 s (bands at 7 k-points) to 7.0 min (bands at 320 k-points) on 16 vCPUs (Intel Xeon), summing to 18 min.", "BoltzTraP2, band interpolation and Boltzmann transport (48 atoms, 16 bands, 101 irreducible k-points): 6 s on 4 vCPUs (AMD EPYC).", "Together these used 4.7 vCPU-hours."]}}